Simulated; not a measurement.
{"formula": "Ba2ZnTeS5", "space_group": "Cmc2_1", "property": "electric field gradients and quadrupole couplings", "method": {"name": "r²SCAN+rVV10", "program": "dft", "known_error": "In our tests on 74 crystals, 83 quadrupole couplings of various elements lay typically 10% from the measured ones, and within 25% four times in five, though small ones can be far off."}, "notes": ["The gradients are for atoms at rest. Vzz is the tensor's principal value of largest size. A coupling is the size of eQVzz/h, for the isotope's tabulated quadrupole moment Q (Stone, IAEA, INDC(NDS)-0833, 2021). A site's number counts its element's sites in the structure's order.", "Spin–orbit coupling is left out, which can move the gradients at and beside Te. In our tests it moved some heavy elements' by next to nothing, and Bi's in Bi₂Se₃ by over half.", "The remaining notes are on the crystal's structure and ground state.", "Without spin–orbit coupling, a narrow gap in r²SCAN+rVV10 of a compound of Sb, Te, Hg or Tl can be too wide as well as too narrow."], "structure": {"cell": {"a": 4.059, "b": 18.083, "c": 12.523}, "sites": [["Ba", "4a", 0, 0.1044, 0], ["Ba", "4a", 0, 0.1252, 0.385], ["Zn", "4a", 0, 0.4439, 0.2368], ["Te", "4a", 0, 0.2152, 0.6723], ["S", "4a", 0, 0.0553, 0.6419], ["S", "4a", 0, 0.2785, 0.0307], ["S", "4a", 0, 0.3057, 0.3146], ["S", "4a", 0, 0.3509, 0.6901], ["S", "4a", 0, 0.5002, 0.3986]], "relaxed_in": "r²SCAN+rVV10", "starting_structure": "a calculated one from the Alexandria database"}, "values": {"sites": {"Ba1": {"Vzz_1e21_V_per_m2": -12.6, "asymmetry": 0.38, "isotope": "137Ba", "quadrupole_coupling_size_MHz": 72.1, "highest_NQR_line_MHz": 36.9}, "Ba2": {"Vzz_1e21_V_per_m2": 4.93, "asymmetry": 0.79, "isotope": "137Ba", "quadrupole_coupling_size_MHz": 28.2, "highest_NQR_line_MHz": 15.5}, "Zn": {"Vzz_1e21_V_per_m2": 8.86, "asymmetry": 0.18, "Vzz_axis": "at 84° to its shortest bond (to S)", "isotope": "67Zn", "quadrupole_coupling_size_MHz": 26.1, "highest_NQR_line_MHz": 7.79}, "Te": {"Vzz_1e21_V_per_m2": -12.3, "asymmetry": 0.64}, "S1": {"Vzz_1e21_V_per_m2": -5.29, "asymmetry": 0.73, "isotope": "33S", "quadrupole_coupling_size_MHz": 8.88, "highest_NQR_line_MHz": 4.81}, "S2": {"Vzz_1e21_V_per_m2": -13.4, "asymmetry": 0.44, "isotope": "33S", "quadrupole_coupling_size_MHz": 22.5, "highest_NQR_line_MHz": 11.6}, "S3": {"Vzz_1e21_V_per_m2": -8.89, "asymmetry": 0.5, "isotope": "33S", "quadrupole_coupling_size_MHz": 14.9, "highest_NQR_line_MHz": 7.76}, "S4": {"Vzz_1e21_V_per_m2": 16.4, "asymmetry": 0.16, "isotope": "33S", "quadrupole_coupling_size_MHz": 27.5, "highest_NQR_line_MHz": 13.8}, "S5": {"Vzz_1e21_V_per_m2": 6.23, "asymmetry": 0.37, "isotope": "33S", "quadrupole_coupling_size_MHz": 10.5, "highest_NQR_line_MHz": 5.34}}}, "ground_state": {"method": "r²SCAN+rVV10", "program": "dft", "energy_above_hull_meV_per_atom": 54, "magnetic_order": "none"}, "run_times": {"this_property": ["r²SCAN+rVV10 single point with electric field gradients (18 atoms, 80 k-points): 20 s on 16 vCPUs (AMD EPYC)."]}}